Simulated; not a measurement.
{"material": "amorphous Ti₀.₈B₀.₂O₁.₆₃N₀.₁₈ on monolayer WS₂", "family": "amorphous insulators on monolayer channels", "design": {"channel": "WS2", "host": "Ti", "guest": "B", "share": 0.2, "nitrogen": 0.1}, "what": "one periodic stack of amorphous Ti₀.₈B₀.₂O₁.₆₃N₀.₁₈ and monolayer WS₂, with two interfaces", "formula": "Ti36W12B9H8N9O76S24", "method": "A stack is periodic, with one perfect trigonal prismatic sheet of 12 formula units between the two faces of a film of the insulator. The film was melted and quenched alone by the learned potential PET-MAD, with every mass set to 25 u, and four hydrogens on each face, which extra anions balance (two H₂O in an oxide). Restraints kept it within 21 Å, the anions apart, and each hydrogen on an anion near its face. That potential, with D3's dispersion, laid the sheet on the film and set the stack's height. Then r²SCAN+rVV10 relaxed its atoms for up to about eight steps at Γ, and r²SCAN at one other k-point lined up the sheet and the film's middle by the potentials at their atoms. The insulator's edges are medians over 6 cells of the glass alone, which PET-MAD quenched and r²SCAN relaxed. They are from PBE0 with 1/ε∞ of exact exchange, in one snapshot of PET-MAD's zero-point and 300 K vibrations. The sheet is cut from the 2H crystal, as r²SCAN+rVV10 relaxes that. Its edges are the free sheet's in HSE06, each moved as spin–orbit coupling moves r²SCAN's. The code is our DFT code, but for the crystal, the spin–orbit shifts and the glass's ε∞, which are VASP's.", "check_against_measurements": {"summary": "This method failed its check, against 20 barriers for holes by photoemission on MoS₂ and WS₂ of one or more layers. A change of insulator was 1.31 eV off (root mean square), where 0.5 was allowed and predicting no change gives 1.28. The values were 1.0 eV off, and the worst, one each of TiO₂ and ZnO, 2.5 eV. Three changes of channel on silica were 0.95 eV off, against 0.57. Six conduction edges by internal photoemission were from 0.4 eV too low to 1.4 eV too high. These figures are from before hydrogen was tethered to the anions in the melt. The channel's gap, which the barrier for electrons subtracts, is unchecked, as are the density, the permittivity and the bonds.", "properties": {}}, "caveats": ["The barriers rest on the dipoles of the film's faces, which the potential and the assumed amount of hydrogen set, and the standard errors leave that out. The potential feels no long-range field, and nothing keeps a film unpolarised. So a stack's barriers are for the film's middle, between faces whose own can differ by 2 eV. An insulator that is grown on a sheet may meet it quite differently, and its screening of the sheet's gap isn't included.", "A stack has a gap if r²SCAN gives it over 0.3 eV at its one k-point. The others are averaged in, and the mean is unsound if they are the majority.", "By our own rule, a cell is partly crystallised if its cations' strongest Bragg peak is over half a perfect crystal's. Glassy ones have 0.15 to 0.4 of it, and some lie between.", "The hybrid's gaps of these glasses can miss those of real films by about 2 eV either way. Silica's is 9.9 eV against a measured 8.9 (Afanas'ev and Stesmans, 2000).", "The quick quench leaves defects in some films, such as molecules of water, or silicon with under four anions."], "this_stack": {"electron_barrier_ev": -0.328, "hole_barrier_ev": 2.462, "r2scan_gap_at_one_k_point_ev": 0.974}, "mean_of_all_stacks": {"electron_barrier_ev": 0.033, "hole_barrier_ev": 2.101, "percent_with_a_gap": 100.0}, "partly_crystallised": false, "strongest_bragg_peak_of_the_cations": 0.22, "closest_pair_across_without_hydrogen": {"atoms": "S–O", "angstrom": 2.94}, "hydrogens_on_no_anion": 0, "oxygens_with_two_or_more_hydrogens": 0, "quench_ps": 14.7, "structure_from_learned_potential": {"lattice_angstrom": [[10.97, 0.0, 0.0], [-5.485, 9.5, 0.0], [0.0, 0.0, 26.797]], "sites_fractional": [["W", 0.16, 0.6538, 0.062], ["S", 0.826, 0.3203, 0.0041], ["S", 0.8257, 0.3208, 0.1206], ["W", 0.3264, 0.9868, 0.0619], ["S", 0.9927, 0.6531, 0.0038], ["S", 0.9936, 0.6542, 0.1202], ["W", 0.1584, 0.153, 0.0627], ["S", 0.8265, 0.8206, 0.0039], ["S", 0.8268, 0.8205, 0.1203], ["W", 0.3264, 0.4874, 0.0627], ["S", 0.9928, 0.1538, 0.0045], ["S", 0.9922, 0.1537, 0.1209], ["W", 0.4936, 0.8204, 0.0616], ["S", 0.1592, 0.4861, 0.0043], ["S", 0.1588, 0.4876, 0.1205], ["W", 0.4927, 0.3203, 0.0627], ["S", 0.1596, 0.9877, 0.0039], ["S", 0.1597, 0.9861, 0.1203], ["W", 0.6593, 0.6537, 0.0621], ["S", 0.3249, 0.3198, 0.0054], ["S", 0.3254, 0.3199, 0.121], ["W", 0.8257, 0.987, 0.0623], ["S", 0.4925, 0.6526, 0.0036], ["S", 0.4933, 0.6548, 0.1204], ["W", 0.6591, 0.1535, 0.0623], ["S", 0.3259, 0.8202, 0.0034], ["S", 0.3274, 0.8203, 0.1195], ["W", 0.8259, 0.4867, 0.0622], ["S", 0.4926, 0.1543, 0.0039], ["S", 0.4918, 0.1527, 0.1205], ["W", 0.993, 0.8203, 0.062], ["S", 0.6591, 0.4865, 0.004], ["S", 0.6601, 0.4877, 0.1206], ["W", 0.992, 0.3197, 0.0624], ["S", 0.6604, 0.9881, 0.0036], ["S", 0.6587, 0.9869, 0.1205], ["Ti", 0.5806, 0.2038, 0.4744], ["Ti", 0.7389, 0.8861, 0.7146], ["Ti", 0.4544, 0.9212, 0.7534], ["O", 0.7725, 0.7337, 0.7239], ["Ti", 0.0397, 0.3837, 0.6921], ["O", 0.9645, 0.8845, 0.4547], ["Ti", 0.9253, 0.7328, 0.6827], ["O", 0.5572, 0.5552, 0.8191], ["O", 0.7136, 0.6758, 0.3996], ["N", 0.3311, 0.9674, 0.7298], ["O", 0.2652, 0.0891, 0.3821], ["B", 0.2265, 0.998, 0.7157], ["B", 0.4645, 0.4503, 0.6077], ["Ti", 0.6067, 0.6028, 0.5341], ["O", 0.0742, 0.9057, 0.7111], ["O", 0.5713, 0.4414, 0.5813], ["O", 0.232, 0.0352, 0.2461], ["N", 0.8484, 0.0197, 0.649], ["O", 0.1693, 0.0517, 0.4948], ["O", 0.3962, 0.3792, 0.6476], ["O", 0.0571, 0.1926, 0.889], ["O", 0.8924, 0.2294, 0.8052], ["O", 0.2465, 0.8924, 0.5425], ["Ti", 0.8713, 0.5296, 0.5173], ["Ti", 0.7211, 0.0608, 0.423], ["O", 0.6168, 0.7285, 0.3177], ["Ti", 0.3797, 0.2779, 0.3468], ["O", 0.0746, 0.7392, 0.6415], ["O", 0.54, 0.1562, 0.5476], ["N", 0.3769, 0.518, 0.743], ["O", 0.8464, 0.5025, 0.5838], ["O", 0.2368, 0.5812, 0.4846], ["O", 0.6988, 0.3113, 0.7634], ["O", 0.6307, 0.2751, 0.6498], ["O", 0.2672, 0.2325, 0.564], ["Ti", 0.3711, 0.4039, 0.8269], ["O", 0.2088, 0.2565, 0.3169], ["O", 0.9134, 0.0195, 0.7394], ["B", 0.1012, 0.5208, 0.5024], ["O", 0.5148, 0.4218, 0.3087], ["B", 0.036, 0.9371, 0.4976], ["O", 0.0696, 0.0289, 0.6216], ["Ti", 0.2803, 0.7885, 0.497], ["Ti", 0.7405, 0.1711, 0.7658], ["O", 0.3379, 0.0466, 0.6141], ["O", 0.0289, 0.5626, 0.2747], ["B", 0.6454, 0.4511, 0.2923], ["Ti", 0.2568, 0.5689, 0.7774], ["Ti", 0.046, 0.0794, 0.6906], ["O", 0.0348, 0.3579, 0.3087], ["Ti", 0.2453, 0.1875, 0.4442], ["O", 0.2431, 0.131, 0.7036], ["N", 0.6012, 0.9679, 0.597], ["O", 0.6119, 0.1053, 0.2907], ["O", 0.0939, 0.6218, 0.5344], ["O", 0.998, 0.8878, 0.5447], ["Ti", 0.9489, 0.6553, 0.3085], ["O", 0.0928, 0.5061, 0.7416], ["O", 0.0885, 0.1565, 0.4104], ["O", 0.4317, 0.2117, 0.4621], ["Ti", 0.8767, 0.9174, 0.594], ["N", 0.9679, 0.402, 0.4907], ["O", 0.637, 0.9479, 0.3625], ["O", 0.4976, 0.1919, 0.3356], ["Ti", 0.5126, 0.7549, 0.609], ["O", 0.0056, 0.7657, 0.3693], ["O", 0.8418, 0.76, 0.6289], ["Ti", 0.0319, 0.3175, 0.8528], ["O", 0.6947, 0.8976, 0.4495], ["O", 0.5651, 0.448, 0.7214], ["O", 0.4931, 0.5699, 0.4831], ["Ti", 0.3526, 0.3445, 0.7158], ["O", 0.0952, 0.3044, 0.5556], ["O", 0.8838, 0.2194, 0.3953], ["Ti", 0.1979, 0.8969, 0.3814], ["O", 0.4478, 0.5572, 0.5855], ["O", 0.3404, 0.753, 0.7868], ["O", 0.6435, 0.0188, 0.7086], ["O", 0.8572, 0.5486, 0.6979], ["N", 0.4645, 0.8783, 0.5122], ["O", 0.2281, 0.8274, 0.2221], ["O", 0.2371, 0.8449, 0.4386], ["O", 0.9746, 0.4124, 0.8939], ["O", 0.7203, 0.3276, 0.4227], ["Ti", 0.6115, 0.7635, 0.3823], ["O", 0.1547, 0.4343, 0.4032], ["Ti", 0.8643, 0.7059, 0.4331], ["O", 0.7812, 0.6374, 0.5004], ["O", 0.8098, 0.2457, 0.5893], ["N", 0.6713, 0.7872, 0.5578], ["Ti", 0.5103, 0.013, 0.3484], ["O", 0.9389, 0.4863, 0.3518], ["Ti", 0.8994, 0.405, 0.4186], ["O", 0.8514, 0.2633, 0.6955], ["Ti", 0.6915, 0.3908, 0.707], ["O", 0.1304, 0.2786, 0.6979], ["O", 0.7029, 0.3724, 0.5112], ["O", 0.6068, 0.8032, 0.763], ["B", 0.2034, 0.2901, 0.5375], ["O", 0.9381, 0.5882, 0.4449], ["O", 0.3374, 0.759, 0.609], ["N", 0.2194, 0.4477, 0.8326], ["O", 0.665, 0.3443, 0.274], ["B", 0.5931, 0.2168, 0.2968], ["O", 0.5823, 0.7584, 0.6661], ["Ti", 0.2038, 0.0427, 0.5756], ["Ti", 0.6735, 0.3295, 0.5853], ["O", 0.5516, 0.0685, 0.4171], ["Ti", 0.0681, 0.2796, 0.3687], ["O", 0.0949, 0.4886, 0.6352], ["O", 0.7596, 0.5832, 0.2956], ["O", 0.3247, 0.8874, 0.3401], ["O", 0.245, 0.3288, 0.4877], ["O", 0.4281, 0.6541, 0.3999], ["Ti", 0.3355, 0.508, 0.4415], ["Ti", 0.7379, 0.1017, 0.6463], ["O", 0.5826, 0.0505, 0.798], ["Ti", 0.6587, 0.9356, 0.524], ["N", 0.3611, 0.3017, 0.8867], ["Ti", 0.142, 0.6545, 0.6078], ["O", 0.7343, 0.1321, 0.4895], ["O", 0.3683, 0.365, 0.4022], ["B", 0.0036, 0.4612, 0.3103], ["O", 0.0394, 0.8129, 0.271], ["Ti", 0.5785, 0.6187, 0.757], ["B", 0.1657, 0.8902, 0.2462], ["Ti", 0.9091, 0.2347, 0.5372], ["O", 0.8683, 0.0482, 0.5417], ["Ti", 0.4336, 0.9746, 0.5766], ["O", 0.3411, 0.2758, 0.7814], ["H", 0.1781, 0.7269, 0.2278], ["H", 0.2172, 0.3181, 0.2897], ["H", 0.6629, 0.6778, 0.3058], ["H", 0.1761, 0.0678, 0.2621], ["H", 0.3867, 0.2247, 0.8852], ["H", 0.0411, 0.484, 0.9159], ["H", 0.3947, 0.3534, 0.9196], ["H", 0.1545, 0.2121, 0.8928]]}, "structure_after_r2scan": {"lattice_angstrom": [[10.97, 0.0, 0.0], [-5.485, 9.5, 0.0], [0.0, 0.0, 26.797]], "sites_fractional": [["W", 0.162, 0.6451, 0.0753], ["S", 0.8285, 0.3119, 0.0174], ["S", 0.8284, 0.3116, 0.1346], ["W", 0.3287, 0.9784, 0.0756], ["S", 0.9946, 0.6446, 0.0171], ["S", 0.996, 0.6456, 0.1343], ["W", 0.1613, 0.145, 0.0759], ["S", 0.8284, 0.8119, 0.0172], ["S", 0.8287, 0.8118, 0.1343], ["W", 0.3286, 0.4788, 0.0758], ["S", 0.9952, 0.1453, 0.0172], ["S", 0.9949, 0.145, 0.1346], ["W", 0.4959, 0.8118, 0.075], ["S", 0.1614, 0.4777, 0.017], ["S", 0.162, 0.479, 0.1343], ["W", 0.4954, 0.3117, 0.0762], ["S", 0.1618, 0.9788, 0.0171], ["S", 0.1616, 0.978, 0.134], ["W", 0.6619, 0.645, 0.0758], ["S", 0.3286, 0.3116, 0.0178], ["S", 0.3283, 0.312, 0.1346], ["W", 0.8287, 0.9787, 0.0757], ["S", 0.4955, 0.6444, 0.0169], ["S", 0.4954, 0.6457, 0.1341], ["W", 0.6618, 0.1452, 0.0759], ["S", 0.3287, 0.812, 0.0166], ["S", 0.33, 0.8112, 0.1331], ["W", 0.8286, 0.4784, 0.076], ["S", 0.4954, 0.1457, 0.0173], ["S", 0.4948, 0.1443, 0.1346], ["W", 0.9951, 0.8117, 0.0756], ["S", 0.6617, 0.478, 0.0174], ["S", 0.6621, 0.4788, 0.1347], ["W", 0.9949, 0.3116, 0.0759], ["S", 0.6629, 0.9795, 0.0169], ["S", 0.6614, 0.9779, 0.1341], ["Ti", 0.5809, 0.206, 0.4711], ["Ti", 0.7387, 0.883, 0.7118], ["Ti", 0.4561, 0.9226, 0.7489], ["O", 0.7717, 0.7327, 0.7189], ["Ti", 0.041, 0.383, 0.6876], ["O", 0.97, 0.8862, 0.4492], ["Ti", 0.9266, 0.7343, 0.6783], ["O", 0.5519, 0.5531, 0.8174], ["O", 0.7131, 0.6797, 0.3948], ["N", 0.3331, 0.9663, 0.7234], ["O", 0.2643, 0.0928, 0.3785], ["B", 0.2276, 0.9975, 0.7111], ["B", 0.4662, 0.4517, 0.6042], ["Ti", 0.6056, 0.6039, 0.5299], ["O", 0.0757, 0.9054, 0.7075], ["O", 0.5729, 0.4436, 0.5773], ["O", 0.2301, 0.0498, 0.2605], ["N", 0.8475, 0.0164, 0.6448], ["O", 0.1695, 0.0568, 0.4908], ["O", 0.3996, 0.3819, 0.6445], ["O", 0.0563, 0.1975, 0.887], ["O", 0.8924, 0.2282, 0.801], ["O", 0.2449, 0.8942, 0.5387], ["Ti", 0.8712, 0.5324, 0.5134], ["Ti", 0.7207, 0.0643, 0.4185], ["O", 0.6135, 0.7312, 0.3125], ["Ti", 0.3757, 0.2776, 0.341], ["O", 0.0751, 0.7439, 0.636], ["O", 0.5405, 0.159, 0.5436], ["N", 0.3767, 0.5213, 0.7387], ["O", 0.8485, 0.5052, 0.5795], ["O", 0.2371, 0.585, 0.4798], ["O", 0.704, 0.3156, 0.7583], ["O", 0.6327, 0.2827, 0.6459], ["O", 0.2674, 0.2364, 0.5599], ["Ti", 0.3666, 0.4015, 0.8256], ["O", 0.2041, 0.2606, 0.313], ["O", 0.9151, 0.0203, 0.7352], ["B", 0.1015, 0.5227, 0.4979], ["O", 0.5099, 0.42, 0.3027], ["B", 0.0377, 0.9401, 0.4929], ["O", 0.0689, 0.0283, 0.6175], ["Ti", 0.2803, 0.7923, 0.4931], ["Ti", 0.743, 0.1727, 0.7614], ["O", 0.3387, 0.0499, 0.6097], ["O", 0.0321, 0.5708, 0.2716], ["B", 0.6418, 0.4513, 0.287], ["Ti", 0.2547, 0.5687, 0.774], ["Ti", 0.0481, 0.0799, 0.6868], ["O", 0.0325, 0.3627, 0.3052], ["Ti", 0.2473, 0.1921, 0.44], ["O", 0.2459, 0.1309, 0.6994], ["N", 0.5994, 0.9687, 0.5921], ["O", 0.609, 0.1051, 0.2869], ["O", 0.0935, 0.6225, 0.5302], ["O", 0.9967, 0.8888, 0.5395], ["Ti", 0.9448, 0.6595, 0.3029], ["O", 0.0901, 0.5013, 0.7378], ["O", 0.0889, 0.1607, 0.4063], ["O", 0.4319, 0.2155, 0.458], ["Ti", 0.876, 0.9146, 0.5896], ["N", 0.9682, 0.404, 0.4858], ["O", 0.6355, 0.95, 0.3587], ["O", 0.4979, 0.1943, 0.3322], ["Ti", 0.5131, 0.7557, 0.605], ["O", 0.0047, 0.7671, 0.3637], ["O", 0.8401, 0.7581, 0.6237], ["Ti", 0.0287, 0.3184, 0.851], ["O", 0.6957, 0.9013, 0.4454], ["O", 0.5637, 0.45, 0.7201], ["O", 0.4924, 0.5716, 0.4787], ["Ti", 0.3513, 0.3448, 0.7129], ["O", 0.0946, 0.3073, 0.5509], ["O", 0.8826, 0.2213, 0.3912], ["Ti", 0.1939, 0.8998, 0.3784], ["O", 0.4483, 0.5583, 0.5818], ["O", 0.3418, 0.7539, 0.7821], ["O", 0.6433, 0.017, 0.7045], ["O", 0.8608, 0.5515, 0.6937], ["N", 0.4662, 0.8855, 0.5066], ["O", 0.2552, 0.8604, 0.2334], ["O", 0.2319, 0.8497, 0.4361], ["O", 0.9735, 0.4164, 0.8903], ["O", 0.7196, 0.3286, 0.4186], ["Ti", 0.6108, 0.7664, 0.3773], ["O", 0.1548, 0.4368, 0.399], ["Ti", 0.8623, 0.7064, 0.4293], ["O", 0.78, 0.6404, 0.4956], ["O", 0.8075, 0.2451, 0.5852], ["N", 0.6692, 0.788, 0.5531], ["Ti", 0.5079, 0.0145, 0.3449], ["O", 0.9334, 0.4885, 0.3474], ["Ti", 0.8986, 0.4076, 0.4141], ["O", 0.8528, 0.2601, 0.6907], ["Ti", 0.6916, 0.3964, 0.7034], ["O", 0.133, 0.2786, 0.6933], ["O", 0.703, 0.3762, 0.5065], ["O", 0.6099, 0.8043, 0.7608], ["B", 0.204, 0.2942, 0.533], ["O", 0.9373, 0.5903, 0.4406], ["O", 0.337, 0.7608, 0.6023], ["N", 0.2169, 0.4473, 0.8293], ["O", 0.664, 0.345, 0.2701], ["B", 0.5922, 0.2181, 0.2931], ["O", 0.5795, 0.7604, 0.6626], ["Ti", 0.2045, 0.0463, 0.5714], ["Ti", 0.6735, 0.3299, 0.5812], ["O", 0.5505, 0.0708, 0.4134], ["Ti", 0.0679, 0.2824, 0.3643], ["O", 0.0955, 0.4907, 0.631], ["O", 0.7544, 0.5846, 0.2901], ["O", 0.3218, 0.8876, 0.339], ["O", 0.2458, 0.3335, 0.4832], ["O", 0.4282, 0.66, 0.3959], ["Ti", 0.3354, 0.5106, 0.4365], ["Ti", 0.7392, 0.099, 0.6427], ["O", 0.5827, 0.0533, 0.7933], ["Ti", 0.66, 0.9369, 0.5187], ["N", 0.3508, 0.3015, 0.8867], ["Ti", 0.1413, 0.6554, 0.6032], ["O", 0.7339, 0.1347, 0.4853], ["O", 0.369, 0.3686, 0.3967], ["B", 0.0024, 0.4667, 0.3067], ["O", 0.0329, 0.8164, 0.2647], ["Ti", 0.5752, 0.6171, 0.7555], ["B", 0.1713, 0.9073, 0.2517], ["Ti", 0.9078, 0.2357, 0.5329], ["O", 0.8658, 0.0487, 0.537], ["Ti", 0.4326, 0.9745, 0.5723], ["O", 0.3378, 0.2769, 0.7783], ["H", 0.2077, 0.7587, 0.233], ["H", 0.2091, 0.3165, 0.2842], ["H", 0.6602, 0.6815, 0.3001], ["H", 0.1593, 0.0739, 0.269], ["H", 0.3773, 0.225, 0.886], ["H", 0.0179, 0.4652, 0.9207], ["H", 0.377, 0.3491, 0.9206], ["H", 0.1536, 0.2151, 0.8912]]}, "definitions": "The barrier for holes is the channel's valence edge less the insulator's, and that for electrons is the insulator's conduction edge less the channel's. By our own rule, the glass's valence edge passes over one filled level for every 20 anions, which in oxides usually puts it 0.2 to 0.7 eV under the highest, and with nitrogen can put it further. Its conduction edge passes over up to as many empty levels that are spread over fewer than ten atoms.", "run_times": ["r²SCAN and HSE06 on the channel in our DFT code, 2 runs (3 to 12 atoms): 22 to 28 s each on 16 vCPUs (AMD EPYC, Intel Xeon).", "melt, quench and vibrations of the glass with PET-MAD, 6 runs (112 atoms): 1,031 to 2,638 s each on 4 vCPUs (AMD EPYC, Intel Xeon).", "r²SCAN relaxation of the glass in our DFT code, 6 runs (112 atoms): 287 to 1,018 s each on 16 vCPUs (AMD EPYC, Intel Xeon).", "levels of the glass in our DFT code, once with HSE06 and twice with dielectric-dependent PBE0, 6 runs (112 atoms): 287 to 1,979 s each on 16 vCPUs (AMD EPYC, Intel Xeon).", "melt and quench of the film with PET-MAD, 16 runs (138 atoms): 1,077 to 2,976 s each on 4 vCPUs (AMD EPYC, Intel Xeon).", "relaxation of the sheet on the film with PET-MAD and D3, 16 runs (174 atoms): 330 to 951 s each on 4 vCPUs (AMD EPYC, Intel Xeon).", "r²SCAN+rVV10 relaxation of the stack in our DFT code, 16 runs (174 atoms): 72 to 234 s each on 16 vCPUs (AMD EPYC, Intel Xeon)."]}